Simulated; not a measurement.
{"formula": "La2Pd2O5", "space_group": "P4_2/m", "property": "point defect", "of": {"defect": "Pd vacancy"}, "method": {"name": "HSE06 supercell at one k-point, with the atoms held where r²SCAN left them after a search in PBEsol, and corrected for its size", "program": "VASP 6.6.1, with our DFT code for the band gap and the permittivities, and pydefect 0.10.1 for the correction", "known_error": "This sort of defect wasn't checked systematically, but donors' levels deeper than 0.1 eV were 0.3 eV from measured ones on average, and anion vacancies' 0.5 eV; it binds localised holes less deeply than our study in r²SCAN, by up to 2 eV in the widest gaps."}, "notes": ["Charges from +2 to −2 were calculated, in a supercell of 72 atoms whose images lie 11.0 Å apart. There, at one mean-value k-point, away from Γ, VASP relaxed 27 defect structures with PBEsol, and then, with r²SCAN, the best at each charge that the defect held. A relaxation stops, often at its first step in the second functional, once it is predicted to gain under 4 meV more in the first or 8 meV in the second, and that gain is counted. One that runs out of steps may have up to 50 meV left. The size correction (after Kumagai and Oba) uses a static permittivity of 17.4 to 18.0 by axis.", "At a charge of 0 or above, the vacancy's holes can bond the anions around it in many ways. So further starting structures brought those anions together, or moved one towards the empty site. The most promising new structures, if any, were also relaxed in r²SCAN, and count where it finds them clearly lower. A still lower one isn't ruled out.", "In such a compound of Pd, HSE06's gap may be too wide as well as too narrow, and the levels' depths err with it.", "The remaining notes are on the crystal's structure and ground state.", "In our tests on compounds of Rh, Ir, Pd, Pt or Au with oxygen or a halogen, the gap in r²SCAN was typically 30 to 50% narrower than HSE06's, which may itself be too wide."], "caution": "Some of these results are doubtful; see the notes after them.", "values": {"host_band_gap_eV": 2.87, "stable_charges": [0, -1, -2], "further_charges_may_be_stable": true, "transition_levels": [{"charges": "0/-1", "above_valence_band_eV": null, "below_conduction_band_eV": null}, {"charges": "-1/-2", "above_valence_band_eV": 0.75, "below_conduction_band_eV": 2.12}]}, "structure": {"cell": {"a": 6.711, "c": 5.625}, "sites": [["La", "4j", 0.1078, 0.2632, 0], ["Pd", "4j", 0.4052, 0.6898, 0], ["O", "2e", 0, 0, 0.25], ["O", "8k", 0.2018, 0.5944, 0.2423]], "relaxed_in": "r²SCAN", "starting_structure": "a measured one from the Crystallography Open Database"}, "ground_state": {"method": "r²SCAN", "program": "our DFT code", "energy_above_hull_meV_per_atom": 0, "magnetic_order": "none"}, "notes_on_the_results": {"notes": ["VASP then ran HSE06 on four of the defect's structures and on the perfect cell, with the atoms held. Those are the states that were stable in r²SCAN or might become so, and the hybrid hasn't tested any other charge. The valence-band top is the perfect cell's highest level, moved by r²SCAN's step from its k-point to the true top, and the gap of 2.9 eV is HSE06's by our DFT code.", "As the Fermi level rises through the gap, the defect's charge goes from 0 to −1, then −2. (0/−1) isn't settled: at a charge of 0, a further hole may well be held like the one before it, but this method can't show by how much. (−1/−2) lies 0.75 eV above the valence-band top and 2.12 eV below the conduction-band bottom. It isn't known whether the defect can turn positive.", "Counting from the valence-band top, the study from r²SCAN's energies, in the same gap, has (0/−1) not settled; (−1/−2) at 0.77 eV. That study's energy at a charge of −1 isn't plain r²SCAN's, whose self-interaction tends to spread a carrier. The trapped hole's energy is taken from its orbital, as calculated in the same structure without that carrier.", "At a charge of −2, its 4 nearest O (at first 2.03 to 2.06 Å away) move about 0.2 Å outwards. At a charge of −1, with one unpaired electron and 80% of the atoms' spin on one O and one Pd, its 4 nearest O (at first 2.03 to 2.06 Å away) move about 0.2 Å outwards.", "At a charge of 0, HSE06 leaves a force of 1.2 eV/Å, net of any in the perfect cell, on an atom of a localised state that misses being stable by 0.27 eV, so that state might gain up to some tenths of an eV by relaxing. With self-interaction taken out, the study in r²SCAN traps a hole 0.77 eV from the valence-band top, at a charge of −1. Methods can differ by half an eV or more on such a carrier, even on one structure.", "These further numbers aren't settled. By HSE06's own states, at 0, −1 and −2, (0/−1) lies 0.15 eV inside the valence band."]}, "run_times": {"this_property": ["Our DFT code, r²SCAN single point (18 atoms, 36 k-points): 9 s on 4 vCPUs (AMD EPYC).", "Our DFT code, HSE06 single point with band energies (18 atoms, 54 k-points, bands at 2 k-points): 1.9 min on 16 vCPUs (AMD EPYC).", "Our DFT code, r²SCAN single point with band energies (18 atoms, 90 k-points, bands at 4 k-points): 11 s on 4 vCPUs (AMD EPYC).", "Our DFT code, r²SCAN DFPT Γ-point phonons, permittivity and Born charges with their ground state (18 atoms, 54 k-points, further k-points of its own for the field's response): 55 s on 16 vCPUs (AMD EPYC).", "pydefect, finite-size charge corrections, 34 runs: 2 to 5 s each on 4 vCPUs, summing to 88 s.", "Its runs, timed or not, include those on the perfect crystal, and the semilocal search for the defect's structures."]}}